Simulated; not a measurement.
{"formula": "MgSnN", "space_group": "C2/m", "property": "Mössbauer parameters", "of": {"nucleus": "119Sn"}, "method": {"name": "r²SCAN+rVV10", "program": "dft", "known_error": "In our tests its isomer shifts missed 27 measured ones by 0.12 mm/s on average, and its splittings were typically a quarter off, and too large for tin(II)."}, "notes": ["The parameters are for atoms at rest. Velocities are for the γ ray of 23.87 keV. The splitting has the sign of eQVzz, for the excited level's tabulated quadrupole moment Q of −132 mb (Stone, IAEA, INDC(NDS)-0833, 2021).", "The isomer shift is against CaSnO₃ or SnO₂, from the density at the nucleus by a straight line that is fitted to the measured shifts of 27 sites. How well it ranks similar crystals hasn't been tested.", "Spin–orbit coupling is left out, which can move the gradients at and beside Sn. In our tests it moved some heavy elements' by next to nothing, and Bi's in Bi₂Se₃ by over half."], "structure": {"cell": {"a": 6.075, "b": 3.513, "c": 10.312, "beta": 101.87}, "sites": [["Mg", "4i", 0.1343, 0, 0.4069], ["Sn", "4i", 0.2829, 0, 0.8326], ["N", "4i", 0.2105, 0, 0.6252]], "relaxed_in": "r²SCAN+rVV10", "starting_structure": "a calculated one from the Alexandria database"}, "values": {"sites": {"Sn": {"isomer_shift_mm_per_s": 2.62, "quadrupole_splitting_mm_per_s": 1.81, "Vzz_1e21_V_per_m2": -21.9, "asymmetry": 0.0, "Vzz_axis": "towards a neighbouring N"}}}, "ground_state": {"method": "r²SCAN+rVV10", "program": "dft", "energy_above_hull_meV_per_atom": 129, "magnetic_order": "none"}, "notes_on_the_results": {"notes": ["By Löwdin's projections, Sn's valence shell holds 1.65 s and 2.16 p electrons, of which the p orbital along the axis of Vzz holds 0.68 electrons, and the two across it 0.74 each on average. These counts move charge from anions to cations, so they compare only between sites with like neighbours, and to about 0.03 electron. In our tests an imbalance of under 0.2 electron followed the gradient poorly. In a few test crystals an s electron was worth about +3.6 mm/s of shift, and a p electron −0.4.", "The remaining notes are on the crystal's structure and ground state.", "The crystal's structure is within 0.1 Å of space group R-3m."]}, "run_times": {"this_property": ["r²SCAN+rVV10 single point with electric field gradients, 2 runs (6 atoms): 7 s (1,805 k-points) and 25 s (3,703 k-points) on 16 vCPUs.", "r²SCAN+rVV10 single point (6 atoms, 784 k-points): 5 s on 16 vCPUs (AMD EPYC).", "Together these used 9.9 vCPU-minutes."]}}